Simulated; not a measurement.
{"formula": "NbV2", "space_group": "Fd-3m", "property": "electric field gradients and quadrupole couplings", "method": {"name": "r²SCAN", "program": "dft", "known_error": "In our tests on 74 crystals, 83 quadrupole couplings of various elements lay typically 10% from the measured ones, and within 25% four times in five, though small ones can be far off."}, "notes": ["The gradients are for atoms at rest. Vzz is the tensor's principal value of largest size. A coupling is the size of eQVzz/h, for the isotope's tabulated quadrupole moment Q (Stone, IAEA, INDC(NDS)-0833, 2021)."], "values": {"sites": {"Nb": {"Vzz_1e21_V_per_m2": 0.0}, "V": {"Vzz_1e21_V_per_m2": 2.77, "asymmetry": 0.0, "Vzz_axis": "along ⟨111⟩", "isotope": "51V", "quadrupole_coupling_size_MHz": 3.48, "highest_NQR_line_MHz": 0.747}}}, "structure": {"origin_choice": 2, "cell": {"a": 7.127}, "sites": [["Nb", "8a", 0.125, 0.125, 0.125], ["V", "16d", 0.5, 0.5, 0.5]], "relaxed_in": "r²SCAN", "starting_structure": "a calculated one, made by putting other elements into a structure from the Materials Project or the Crystallography Open Database and relaxing it with the learned potential PET-OMat"}, "ground_state": {"method": "r²SCAN", "program": "dft", "energy_above_hull_meV_per_atom": 14, "magnetic_order": "none"}, "notes_on_the_results": {"notes": ["By Löwdin's projections, V's d orbitals hold 4.00 electrons, and dxy + dx²−y² − (dxz + dyz)/2 − dz² is −0.20, with z along the axis of Vzz. These counts move charge from anions to cations, so they compare only between sites with like neighbours, and to about 0.03 electron. A positive imbalance makes Vzz more positive, but uneven p orbitals, which aren't counted, often outweigh it.", "The remaining notes are on the crystal's structure and ground state.", "The crystal lies 14 meV per atom above another structure of this formula, one built by analogy in space group P6_3/mmc."]}, "run_times": {"this_property": ["r²SCAN single point with electric field gradients, 2 runs (6 atoms): 9 s (13×13×13 k-mesh) and 18 s (16×16×16 k-mesh) on 4 vCPUs.", "r²SCAN single point (6 atoms, 1,024 k-points): 5 s on 4 vCPUs (AMD EPYC).", "Together these used 2.1 vCPU-minutes."]}}